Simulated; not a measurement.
{"formula": "Pb4Zr3TiO12", "space_group": "Cm", "property": "spin–orbit splittings at the band edges", "method": {"name": "r²SCAN with spin–orbit coupling", "program": "dft", "known_error": "In our tests on 11 semiconductors with no atom heavier than tellurium, r²SCAN's split-off energies were typically 5% under the measured ones (in Carrier and Wei, arXiv:cond-mat/0403409), while its gaps are usually too narrow, and its spin splittings have had only one test against measurement (Sakano et al., arXiv:1205.3005)."}, "notes": ["The bands, and so the gap, were made self-consistent with spin–orbit coupling, with no atom moved.", "Coordinates of k are in the reciprocal axes of the conventional cell.", "The remaining notes are on the crystal's structure and ground state.", "In a wide-gap oxide of Ti, V, Nb, Ta, Mo or W, the gap in r²SCAN is typically 0 to 15% below the measured edge of absorption, by our tests.", "With spin–orbit coupling a gap in r²SCAN is usually too narrow, so it needn't be nearer the real one than the gap without."], "caution": "Some of these results are doubtful; see the notes after them.", "values": {"r²SCAN_gap_without_the_coupling_eV": 3.36, "r²SCAN_gap_with_the_coupling_eV": 3.11, "valence_top_at": "near k = (0, 0.04, 0)", "conduction_bottom_at": "Γ", "valence_spin_splitting_meV": 11, "valence_spin_splitting_coefficient_α_eV_Å": 0.27, "conduction_spin_splitting_meV": 0, "conduction_spin_splitting_coefficient_α_eV_Å": 0.15}, "structure": {"cell": {"a": 11.717, "b": 11.62, "c": 4.187, "beta": 91.04}, "sites": [["Pb", "2a", 0, 0, 0], ["Pb", "2a", 0.4882, 0, 0.0007], ["Pb", "4b", 0.2388, 0.2431, 0.9941], ["Zr", "2a", 0.7169, 0, 0.5518], ["Zr", "4b", 0.4684, 0.2524, 0.5506], ["Ti", "2a", 0.2217, 0, 0.5313], ["O", "2a", 0.2031, 0, 0.1003], ["O", "2a", 0.697, 0, 0.0725], ["O", "4b", 0.0772, 0.3811, 0.5991], ["O", "4b", 0.085, 0.1171, 0.6028], ["O", "4b", 0.324, 0.1224, 0.5955], ["O", "4b", 0.3277, 0.3656, 0.5997], ["O", "4b", 0.4475, 0.2468, 0.0699]], "relaxed_in": "r²SCAN", "starting_structure": "a calculated one from the Open Quantum Materials Database"}, "ground_state": {"method": "r²SCAN", "program": "dft", "energy_above_hull_meV_per_atom": 34, "magnetic_order": "none"}, "notes_on_the_results": {"notes": ["Without the coupling, the conduction edge at Γ has three levels within 235 meV. With it, the second pair of levels there lies 178 meV higher than the first, and the third 433 meV higher. The closest fit to one threefold level has a split-off energy of 301 meV, with the reverse of the coupling's sign in p orbitals. That doesn't count as a value, since without the coupling another level lies only 133 meV beyond them, and may be among those pairs.", "Without the coupling, the valence edge isn't a threefold level that lies clear of the other bands, so it gets no split-off energy.", "Spins at the valence edge: the band's two branches lie 11 meV apart. The edge lies 0.022 Å⁻¹ from Γ, where time reversal makes them meet, and 2.8 meV higher than the band there. Near Γ they part by 2αk, with a linear coefficient α of 0.27 eV Å along [0 1 0], 0.12 roughly along [1 0 2], and next to nothing at right angles to both. The spins mix Rashba's pattern with Dresselhaus's. Their component along any one axis makes up at most 84% of their squared length, with each direction of k weighted by its splitting squared. Rashba's pattern makes up 84% of the spins' squared length, with the same weights.", "Spins at the conduction edge: the band's two branches lie within 1 meV of each other. Near Γ they part by 2αk, with a linear coefficient α of 0.15 eV Å roughly across [1 0 −2] and next to nothing along it. The spins turn the opposite way to k as k goes round the point, in Dresselhaus's pattern. Their component along any one axis makes up at most 51% of their squared length, with each direction of k weighted by its splitting squared. Rashba's pattern makes up 0% of the spins' squared length, with the same weights."]}, "run_times": {"this_property": ["r²SCAN+SOC single point with band energies (20 atoms, 40 k-points, with a search for the band edges over many further k-points): 65 s on 16 vCPUs (AMD EPYC)."]}}